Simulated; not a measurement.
{"formula": "RbCdMnBr5", "space_group": "C2/c", "property": "refractive index and optical absorption", "method": {"name": "r²SCAN+U+rVV10 by independent particles, moved to HSE06's gap, without excitons, local fields, phonons or spin–orbit coupling", "program": "dft", "known_error": "We have no test on magnets, and in our tests on 54 other crystals with direct gaps over 1.2 eV, it missed the refractive index measured below the gap by 3% on average."}, "notes": ["In a magnet one shift for all transitions is crude, and those within an ion's own shell, which colour many such crystals, are missing.", "The onsets share the error of HSE06's gap. We have no test on such magnets, and in our tests on 44 magnetic insulators of 3d metals HSE06 missed the measured gap by 0.7 eV on average.", "The remaining notes are on the crystal's structure and ground state.", "In our tests on five chlorides and bromides, the gap in r²SCAN with a U was up to 1.5 eV too narrow.", "r²SCAN+U+rVV10 can choose the wrong magnetic order, or give one to a crystal that really has none."], "values": {"refractive_index_at_long_wavelengths": 1.83, "electronic_permittivity": 3.34, "refractive_index_at_589_nm": 1.87, "refractive_index_at_589_nm_by_polarisation": {"at 11° from a": 1.85, "along b": 1.87, "at 11° from c": 1.9}, "birefringence_at_long_wavelengths": 0.044, "birefringence_at_589_nm": 0.051, "abbe_number": 24, "onset_of_direct_absorption_at_1_per_μm_eV": 3.93, "onset_above_band_gap_eV": 0.15, "onset_of_direct_absorption_at_10_per_μm_eV": 4.5, "direct_absorption_at_589_nm_per_μm": 0, "efficiency_of_an_ideal_solar_cell_0.5_μm_thick_by_direct_absorption_percent": 0.1}, "structure": {"cell": {"a": 9.227, "b": 12.519, "c": 9.769, "beta": 111.11}, "sites": [["Rb", "4e", 0, 0.3525, 0.25], ["Cd", "4a", 0, 0, 0], ["Mn", "4e", 0, 0.685, 0.25], ["Br", "4e", 0, 0.0821, 0.25], ["Br", "8f", 0.1205, 0.2025, 0.6079], ["Br", "8f", 0.1871, 0.4278, 0.9516]], "relaxed_in": "r²SCAN+U+rVV10 (U = 1.7 eV on Mn)", "starting_structure": "a calculated one from the Alexandria database"}, "ground_state": {"method": "r²SCAN+U+rVV10", "program": "dft", "energy_above_hull_meV_per_atom": 60, "magnetic_order": "antiferromagnetic"}, "notes_on_the_results": {"notes": ["Every transition is moved up by 0.63 eV, which makes the least direct gap 3.79 eV, as in HSE06. That is also its band gap.", "The transition across r²SCAN+U+rVV10's least direct gap is forbidden or nearly so: its Kane energy 2|p|²/m is under 0.01 eV. The first transition at that point whose mean Kane energy is 1 eV or more lies 0.10 eV higher.", "Some polarisation reaches 1 per μm at 3.89 eV, and at 4.04 eV all of them do, a spread of 0.15 eV. The first polarisation lies nearly perpendicular to the bc plane and the last along b, 90° apart.", "Up to 11 eV, the mean ε₂, smoothed by 0.1 eV, has peaks of 3.4 at 6.4 eV and 4.4 at 8.2 eV."]}, "run_times": {"this_property": ["HSE06 single point with band energies (32 atoms, 6 k-points, bands at 6 k-points, spin-polarised): 1.7 min on 32 vCPUs (Intel Xeon).", "r²SCAN+U+rVV10 single point with independent-particle optics (32 atoms, 48 k-points, 24-point k-mesh for the optics, 358 bands, k·p interpolation between the k-points, spin-polarised): 9.7 min on 16 vCPUs (Intel Xeon).", "r²SCAN+U+rVV10 single point with independent-particle optics (32 atoms, 48 k-points, 1 k-point for the optics, 94 empty bands, spin-polarised): 2.0 min on 16 vCPUs (Intel Xeon).", "Together these used 4.0 vCPU-hours."]}}